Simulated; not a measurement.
{"formula": "NbRh3", "space_group": "Pm-3m", "property": "the elastic constants, and the bulk, shear and Young's moduli, in a hybrid", "method": {"name": "small strains in a hybrid, starting from the crystal as relaxed in B3LYP", "program": "dft", "run_in": "B3LYP", "as_run": ["The DFT code strained the relaxed crystal in B3LYP. Its stresses are corrected for a coarse k-mesh by runs of r²SCAN. r²SCAN has next to no gap there, so that correction is rough. With unscreened exchange a metal's shear constants may be further off."], "in_general": "The crystal is strained slightly along each independent direction, in the hybrid that relaxed it and its own magnetic order. Each cell's atoms are relaxed on a coarse k-mesh, and r²SCAN's change of stress on a fine one corrects for that, except in a magnetic or correlated insulator, or where a strain nearly closes r²SCAN's gap. The moduli are Hill's means at 0 K. The DFT code relaxes the crystal and each strained cell's atoms, and gives the stresses. Our own scripts combine them and fit the constants."}, "caution": "Some of these results are doubtful; see the notes after them.", "values": {"bulk_modulus_in_GPa": 253, "shear_modulus_in_GPa": 147, "Young's_modulus_in_GPa": 369}, "structure": {"cell": {"a": 3.903}, "sites": [["Nb", "1a", 0, 0, 0], ["Rh", "3c", 0, 0.5, 0.5]], "relaxed_in": "B3LYP", "starting_structure": "a measured one from the Crystallography Open Database"}, "notes_on_the_results": {"notes": ["The DFT code strained the relaxed crystal in B3LYP. Its stresses are corrected for a coarse k-mesh by runs of r²SCAN. r²SCAN has next to no gap there, so that correction is rough. With unscreened exchange a metal's shear constants may be further off.", "Elastic constants in GPa (atoms relaxed under strains of about 2%): C₁₁ = 409, C₁₂ = 176, C₄₄ = 171.", "A polycrystal, by Hill's mean: bulk modulus 253 GPa, shear modulus 147 GPa, Young's modulus 369 GPa, Poisson's ratio 0.26.", "With 686 k-points on the coarse mesh in place of 500, the bulk and shear moduli are 253 and 148 GPa, and single strains' stiffnesses move by up to 2%.", "Held at the hybrid's lattice and not its own, and with its atoms relaxed, r²SCAN gives a bulk modulus of 239 GPa and a shear modulus of 145 GPa."], "on_the_method": {"caveats": ["With 686 k-points on the coarse mesh in place of 500, the bulk and shear moduli are 253 and 148 GPa, and single strains' stiffnesses move by up to 2%."]}}, "run_times": {"this_calculation": ["r²SCAN relaxation in a fixed cell for the elastic constants, 3 runs (4 atoms, 19×19×19 k-mesh, 1 step): 12 to 41 s each on 16 vCPUs (Intel Xeon), summing to 87 s.", "B3LYP relaxation in a fixed cell for the elastic constants, 2 runs (4 atoms, 500 k-points, 1 step): 30 to 42 s each on 16 vCPUs (AMD EPYC).", "r²SCAN single point for the elastic constants, 4 runs (4 atoms): from 3 s (686 k-points) to 5 s (500 k-points) on 4 vCPUs, summing to 16 s.", "r²SCAN single point for the elastic constants, 2 runs (4 atoms, 19×19×19 k-mesh): 7 to 9 s each on 16 vCPUs (AMD EPYC).", "B3LYP single point for the elastic constants, 2 runs (4 atoms, 686 k-points): 53 to 80 s each on 16 vCPUs.", "Together these used 83 vCPU-minutes."]}}